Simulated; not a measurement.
{"formula": "PtAs2", "space_group": "Pa-3", "property": "the elastic constants, and the bulk, shear and Young's moduli", "method": {"name": "small strains, starting from the crystal as relaxed in AM05", "program": "VASP 6.6.1", "run_in": "AM05", "as_run": ["VASP strained the relaxed crystal, in AM05."], "in_general": "The cell is strained slightly along each independent direction, its atoms are relaxed, and the elastic constants are read from the stresses, in the ground state's own method and magnetic order. The moduli are Hill's means for a dense polycrystal at 0 K. They say how a perfect crystal gives at first, and nothing of when it yields or breaks. Our DFT code, VASP or ABINIT gives the forces and stresses, and our own scripts fit the constants to them. Outside our DFT code they also relax the atoms, and they correct VASP's stress for its cutoff."}, "notes": ["VASP strained the relaxed crystal, in AM05."], "structure": {"cell": {"a": 5.972}, "sites": [["Pt", "4a", 0, 0, 0], ["As", "8c", 0.3832, 0.3832, 0.3832]], "relaxed_in": "AM05", "starting_structure": "a measured one from the Crystallography Open Database"}, "values": {"bulk_modulus_in_GPa": 155, "shear_modulus_in_GPa": 93, "Young's_modulus_in_GPa": 231}, "notes_on_the_results": {"notes": ["Elastic constants in GPa (atoms relaxed under strains of about 1%): C₁₁ = 325, C₁₂ = 69.4, C₄₄ = 74.3.", "A polycrystal, by Hill's mean: bulk modulus 155 GPa, shear modulus 92.5 GPa, Young's modulus 231 GPa, Poisson's ratio 0.25."]}, "run_times": {"this_calculation": ["The learned potential PET-OMat, finite-difference Hessian to precondition DFT's relaxation, 2 runs (12 atoms): 11 to 12 s each on 4 vCPUs (AMD EPYC).", "VASP, AM05 relaxation in a fixed cell for the elastic constants, 2 runs (12 atoms, 10×10×10 k-mesh, 3 steps): 24 to 26 min each on 16 vCPUs (AMD EPYC).", "Together these used 13 vCPU-hours."]}}